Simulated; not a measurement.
{"formula": "BaB2S4", "space_group": "R-3c", "property": "lattice thermal conductivity", "of": {"temperature_K": 600}, "method": {"name": "the phonons' Boltzmann equation by relaxation times, with three-phonon and isotope scattering, and wave-like tunnelling between branches, on forces from r²SCAN+rVV10", "program": "The DFT code and phono3py 4.13, with our own scripts for the force constants", "known_error": "In our tests near 300 K, some in PBEsol, crystals that were too anharmonic for this method or had imaginary modes came out at 0.3 to 4 times the measured value."}, "notes": ["The crystal is taken as perfectly ordered, and any mixing of its elements on one kind of site, as in a solid solution, would usually lower the conductivity, and greatly if their masses differ widely.", "An element's sites are numbered in the order in which the structure lists them.", "Wavevectors q are in the reciprocal axes of the conventional cell.", "The remaining notes are on the crystal's structure and ground state.", "The gap in r²SCAN+rVV10 is typically 20 to 30% too narrow, by our tests."], "caution": "Some of these results are doubtful; see the notes after them.", "structure": {"cell": {"a": 8.822, "c": 44.863}, "sites": [["Ba", "6a", 0, 0, 0.25], ["Ba", "12c", 0, 0, 0.1506], ["B", "36f", 0.0314, 0.2129, 0.4597], ["S", "36f", 0.0332, 0.2269, 0.5422], ["S", "36f", 0.0374, 0.2796, 0.7971]], "relaxed_in": "r²SCAN+rVV10", "starting_structure": "a calculated one from the Open Quantum Materials Database"}, "values": {"conductivity_W_per_m_K": null}, "ground_state": {"method": "r²SCAN+rVV10", "program": "dft", "energy_above_hull_meV_per_atom": 32, "magnetic_order": "none"}, "notes_on_the_results": {"notes": ["The conductivity isn't settled, since the fitted force constants give imaginary phonons, among them one of 3i cm⁻¹ at q = (1/12, 1/12, 0) (in the Brillouin zone of R-3c), moving the atoms mostly along c, with 49% of its kinetic energy on Ba (33% on Ba2 and 16% on Ba1) and 45% on S (23% on S2 and 22% on S1), which may be the fit's error or a real instability.", "With the imaginary modes simply left out, phono3py gives 0.46 W/(m K) at 600 K, as a mean over directions, with principal values from 0.32 to 0.53. That is by relaxation times and tunnelling, and without four-phonon scattering. It may be far off, and counts as no value. In our test in DFT, five real crystals with modes of up to 110i cm⁻¹ came out at 0.3 to 1.9 times their measured conductivities.", "In its harmonic spectrum, by frozen waves, a mode at Γ or on the zone's boundary is too soft, beside the calculation's noise, to be sure of its frequency or that it's real.", "The remaining notes are on the crystal's structure and ground state.", "The crystal lies 32 meV per atom above another structure of this formula, a measured one (COD 1510637) in space group Cc."]}, "run_times": {"this_property": ["Drawing of randomly displaced supercells: 4 s on 4 vCPUs (AMD EPYC).", "r²SCAN+rVV10 single point, 38 runs: from 10 s (168 atoms, 1 k-point) to 2.2 min (210 atoms, 2×2×2 k-mesh) on 16 vCPUs, summing to 27 min.", "r²SCAN DFPT permittivity and Born charges with their ground state (42 atoms, 16 k-points, further k-points of its own for the field's response): 40 s on 16 vCPUs (Intel Xeon).", "phono3py, harmonic phonons, after a fit of force constants to given forces (42 atoms, 147 q-points): 88 s on 16 vCPUs (AMD EPYC).", "phono3py, phonon Boltzmann transport by relaxation times with three-phonon scattering, after a fit of force constants to given forces (42 atoms, 147 q-points): 4.0 min on 16 vCPUs (AMD EPYC).", "Together these used 8.8 vCPU-hours."]}}